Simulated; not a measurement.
{"formula": "Ta3AlC", "space_group": "Cmcm", "property": "relaxed structure and formation energy", "method": {"name": "r²SCAN", "program": "our DFT code", "known_error": "On alloys and other crystals with few anions or none in our tests, it missed measured formation enthalpies by 0.05 eV per atom and volumes by 1.5% on average. Its competing phases and elements may have used one too. Put on one zero, their energies agreed within 0.13 meV per atom in nine of ten, but about one magnetic run in fifty ended in another state."}, "notes": ["A learned potential took the relaxation's first steps, and DFT finished it. No distortion of lower symmetry was looked for, except any that an order of spins or orbitals brings, so the crystal may be unstable against one.", "The values with spin–orbit coupling rest on a further run, with no atom moved. All the others leave it out. In our tests on six compounds, our DFT code and VASP differed by 0.01 eV per atom on average in the coupling's effect on the formation energy.", "The hull is built from a list of measured and predicted phases of these elements, in the same method. Most of those were relaxed by a learned potential and then loosely by DFT, which in a few left the potential's cell as it was.", "In our tests the cohesive energies of 22 transition metals missed by 0.4 eV per atom on average, and a compound carries its elements' errors in proportion.", "The states at the Fermi level are averaged over about 0.1 eV.", "A label such as Ta1 counts that element's sites, in the structure's order.", "The formation energy is relative to bcc Ta, fcc Al and graphite.", "Our list of phases has no other structure of this formula, so none was compared."], "values": {"formation_energy_eV_per_atom": -0.517, "energy_above_hull_meV_per_atom": 34, "cohesive_energy_eV_per_atom": 7.53, "band_gap_eV": 0.0, "states_at_fermi_level_per_eV_per_atom": 0.34, "unenhanced_sommerfeld_coefficient_mJ_per_K2_per_mol_of_atoms": 0.81, "density_g_per_cm3": 13.08, "volume_Å3_per_atom": 14.77, "magnetic_order": "none", "formation_energy_with_spin_orbit_eV_per_atom": -0.529, "band_gap_with_spin_orbit_eV": 0.0, "states_at_fermi_level_with_spin_orbit_per_eV_per_atom": 0.31, "dimensions_of_bonding": 3, "is_polar": false, "nearest_neighbours_Å": {"Ta–C": 2.18, "Ta–Al": 2.71}, "neighbours": {"Ta1": "2 C at 2.18 Å (155° apart), 3 Al (2 at 2.71 and 1 at 3.29 Å) and 10 Ta (4 at 3.06, 4 at 3.12 and 2 at 3.17 Å)", "Ta2": "2 C at 2.19 Å (93° apart), 3 Al (2 at 2.72 and 1 at 2.78 Å) and 10 Ta at 3.02 to 3.51 Å", "Al": "9 Ta (8 at 2.71 to 2.78 and 1 at 3.29 Å) and 2 Al at 3.17 Å", "C": "6 Ta (2 at 2.18 and 4 at 2.19 Å) [CTa₆ octahedron]"}, "lowest_mixture_of_other_formulas": [{"formula": "Ta2C", "space_group": "P-3m1", "share_of_atoms": 0.4, "formation_energy_eV_per_atom": -0.698, "structure_is_from": "the Materials Project"}, {"formula": "Ta3Al2C", "space_group": "P4_132", "share_of_atoms": 0.4, "formation_energy_eV_per_atom": -0.53, "structure_is_from": "the Materials Project"}, {"formula": "Ta2Al", "space_group": "P4_2/mnm", "share_of_atoms": 0.2, "formation_energy_eV_per_atom": -0.302, "structure_is_from": "the Materials Project"}], "energy_above_that_mixture_meV_per_atom": 34}, "structure": {"cell": {"a": 3.166, "b": 10.97, "c": 8.508}, "sites": [["Ta", "4c", 0, 0.0437, 0.25], ["Ta", "8f", 0, 0.3668, 0.0439], ["Al", "4c", 0, 0.744, 0.25], ["C", "4a", 0, 0, 0]], "relaxed_in": "r²SCAN", "before_relaxation": {"source": "a calculated one from the Alexandria database", "space_group": "Cmcm", "cell": {"a": 3.198, "b": 10.999, "c": 8.536}, "sites": [["Ta", "4c", 0, 0.0442, 0.25], ["Ta", "8f", 0, 0.3674, 0.0437], ["Al", "4c", 0, 0.7443, 0.25], ["C", "4a", 0, 0, 0]]}}, "notes_on_the_results": {"notes": ["The relaxed crystal is itself among the listed phases, one from Alexandria.", "No lower state came from starting with parallel spins."]}, "run_times": {"relaxation_and_ground_state": ["The learned potential PET-MAD, first guess at the structure, which DFT may not use (10 atoms): 11 s on 4 vCPUs (Intel Xeon).", "Our DFT code, r²SCAN single point, 5 runs (10 atoms): from 9 s (288 k-points, light settings) to 29 s (648 k-points) on 4 vCPUs, summing to 76 s.", "Our DFT code, r²SCAN relaxation, 2 runs (10 atoms): 8 s (288 k-points, 7 steps) and 10 s (648 k-points, 5 steps) on 16 vCPUs (AMD EPYC).", "Our DFT code, r²SCAN single point with band energies (10 atoms, 324 k-points, bands at 286 k-points): 12 s on 16 vCPUs (AMD EPYC).", "Our DFT code, r²SCAN single point with density of states (10 atoms, 144 k-points, 1,152-point k-mesh for the density of states): 7 s on 16 vCPUs (AMD EPYC).", "Our DFT code, r²SCAN+SOC single point with density of states (10 atoms, 144 k-points, 1,152-point k-mesh for the density of states): 18 s on 16 vCPUs (AMD EPYC).", "Together these used 20 vCPU-minutes."]}}